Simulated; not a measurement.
{"formula": "C14H12N2O5", "space_group": "P-1", "property": "orbital make-up of the electronic states", "method": {"name": "r²SCAN+rVV10, with Löwdin's projections of the states", "program": "our DFT code", "known_error": "In our tests on 61 crystals, our DFT code and VASP agreed within 0.05 eV on a centre and 1 point on a share nine times in ten, but another choice of orbitals often changes a share by 10 to 60% of itself, and typically moves a centre by 0.1 eV, or by 0.3 for an early metal's d and 0.7 for a metal's p."}, "notes": ["Our DFT code projects the states on free atoms' orbitals, made orthogonal by Löwdin's method, and our own script averages over energy, so counts and shares are approximate.", "A shell's centre is the mean energy of the middle 80% of its filled states, over all its element's atoms, and its marks are the means around their 10% and 90% points. Its count includes its share of the bonds, so a formally empty shell has one too.", "What a shell has below the lowest energy that is counted, as in the 2s bands of N, O and F, is left out, so its count can be short.", "Energies are from the valence-band top, and states are counted down to −12 eV. A shell may have gaps between its marks, so its centre is a mean and needn't be a level. Weight in a distant band can pull a mark far out, and the centre too.", "The shares of the highest filled and the lowest empty state are means over any states that are degenerate with them. Those within 0.3 eV can differ, since a flatter band nearby can outweigh that state.", "The rest of the states lies in shells that aren't named, such as most elements' outer s, or in no orbital, as between the atoms.", "The remaining notes are on the crystal's structure and ground state.", "In a crystal of molecules, the gap in r²SCAN+rVV10 was typically 35 to 45% narrower than by G₀W₀ in our tests."], "values": {"filled_shells": {"C 2p": {"electrons_per_atom": 2.6, "centre_eV": -4.9, "lower_mark_eV": -9.4, "upper_mark_eV": -1.0}, "H 1s": {"electrons_per_atom": 0.6, "centre_eV": -6.09, "lower_mark_eV": -9.9, "upper_mark_eV": -2.9}, "O 2p": {"electrons_per_atom": 4.6, "centre_eV": -3.43, "lower_mark_eV": -8.0, "upper_mark_eV": -0.7}, "N 2p": {"electrons_per_atom": 3.3, "centre_eV": -5.17, "lower_mark_eV": -9.7, "upper_mark_eV": -0.7}}, "shares_within_0.3_eV_of_the_valence_band_top_percent": {"C 2p": 58, "O 2p": 22, "N 2p": 19, "the rest": 1}, "shares_within_0.3_eV_of_the_conduction_band_bottom_percent": {"C 2p": 61, "N 2p": 30, "O 2p": 7, "the rest": 2}, "shares_of_the_highest_filled_state_percent": {"C 2p": 65, "N 2p": 18, "O 2p": 16, "the rest": 1}, "shares_of_the_lowest_empty_state_percent": {"C 2p": 61, "N 2p": 29, "O 2p": 8, "the rest": 3}}, "structure": {"cell": {"a": 5.243, "b": 9.255, "c": 13.449, "alpha": 74.46, "beta": 87.19, "gamma": 76.72}, "sites": [["C", "2i", 0.0023, 0.3448, 0.378], ["C", "2i", 0.1086, 0.777, 0.5496], ["C", "2i", 0.1183, 0.0825, 0.8218], ["C", "2i", 0.2757, 0.6024, 0.1253], ["C", "2i", 0.2914, 0.8489, 0.5654], ["C", "2i", 0.3008, 0.651, 0.0202], ["C", "2i", 0.2852, 0.1896, 0.7832], ["C", "2i", 0.323, 0.2429, 0.6778], ["C", "2i", 0.3931, 0.1984, 0.961], ["C", "2i", 0.4165, 0.6551, 0.1893], ["C", "2i", 0.4171, 0.2421, 0.8525], ["C", "2i", 0.4387, 0.8314, 0.6607], ["C", "2i", 0.4695, 0.7492, 0.977], ["C", "2i", 0.4835, 0.3444, 0.6422], ["H", "2i", 0.0273, 0.8109, 0.472], ["H", "2i", 0.0959, 0.0374, 0.9043], ["H", "2i", 0.1518, 0.5243, 0.1611], ["H", "2i", 0.1927, 0.6125, 0.9694], ["H", "2i", 0.2308, 0.2049, 0.6227], ["H", "2i", 0.245, 0.0795, 0.2507], ["H", "2i", 0.2486, 0.6724, 0.7343], ["H", "2i", 0.2803, 0.5255, 0.3283], ["H", "2i", 0.2648, 0.1237, 0.9971], ["H", "2i", 0.3427, 0.9342, 0.4995], ["H", "2i", 0.4916, 0.7817, 0.8941], ["H", "2i", 0.5145, 0.3885, 0.5606], ["O", "2i", 0.072, 0.6072, 0.7165], ["O", "2i", 0.149, 0.0613, 0.1932], ["O", "2i", 0.1667, 0.396, 0.4147], ["O", "2i", 0.406, 0.7313, 0.745], ["O", "2i", 0.4054, 0.0838, 0.3447], ["N", "2i", 0.0046, 0.9603, 0.242], ["N", "2i", 0.3917, 0.6078, 0.2936]], "relaxed_in": "r²SCAN+rVV10", "starting_structure": "a measured one from the Crystallography Open Database"}, "ground_state": {"method": "r²SCAN+rVV10", "program": "our DFT code", "energy_above_hull_meV_per_atom": 266, "magnetic_order": "none"}, "notes_on_the_results": {"notes": ["The remaining notes are on the crystal's structure and ground state.", "Its volume ends 8% smaller than in the measured structure from which it began. The calculation leaves out thermal and zero-point expansion."]}, "run_times": {"this_property": ["Our DFT code, r²SCAN+rVV10 single point with density of states (66 atoms, 45 k-points, 385-point k-mesh for the density of states): 2.0 min on 16 vCPUs (AMD EPYC)."]}}